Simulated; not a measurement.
{"material": "amorphous Zr₅₈Cu₄₂", "family": "amorphous metals", "design": {"base": "Zr", "second": "Cu", "second_percent": 42, "third": null, "third_percent": 0, "fourth": null, "fourth_percent": 0}, "nominal_atomic_percent": {"Cu": 42.0, "Zr": 58.0}, "method": "One cell of this glass, which learned potentials quenched from the melt and DFT then relaxed. One cell's values scatter about the glass's. So fast a quench leaves more disorder than a real glass has, and the composition may really crystallise or unmix. VASP then calculated the cells in r²SCAN at one k-point, without spin. A cell counts as relaxed if no force is over 0.15 eV/Å. For the moduli, our DFT code relaxed the atoms of this cell further, to a tolerance of 0.01 eV/Å, in r²SCAN at one k-point, at VASP's volume and with spin treated as in VASP. No atom moved by more than 0.05 Å. Our DFT code then relaxed the atoms again under each of six strains, at ±1%. A cell gives no moduli if an atom then moves by over 0.15 Å. One k-point is coarse for a metal, so a finer mesh could move the moduli either way. The moduli are Voigt's averages, an upper bound. Neighbours are counted within the mean of their solid-angle shells, and their means are over the atoms. The mean bond length averages each kind of bond's median. The formation energy is from the elements' crystals and molecules, whose runs had their own cutoff and k-meshes, with no correction.", "check_against_measurements": {"summary": "Against measurements on amorphous metals, this method's mean error, and its root-mean-square error in a change, were: density 3% high and 9% (31 cases); Young's modulus 9% low and 17% (58 cases, and 2 with no value). Over amorphous materials of all sorts, they were 1% high and 2% for 50 bond lengths, and 1% high and 13% for 53 coordination numbers. No formation energy or thermal conductivity was compared. Magnetisations were compared almost only for alloys rich in Fe, Co and Ni. The spins start parallel, so a dilute alloy can keep a moment here and really be no ferromagnet, as Co₄₅Y₅₅ did, with 0.12 T. Moduli for which DFT relaxed the atoms under strain, as here, weren't compared with measurements. In those that were, a learned potential proposed how the atoms shift, which relaxes them less fully, and so gives stiffer values. So this record's method is probably further below measured moduli, on average, than that comparison shows.", "properties": {"density": {"bar": "missed, with an error in a change of 9%, against a bar of 5.5% and 80% for predicting no change", "least_change_taken_as_resolved": "10%"}, "Young's modulus": {"bar": "unchecked", "least_change_taken_as_resolved": "22%"}}}, "atoms_in_the_cell": {"Cu": 42, "Zr": 58}, "density_g_per_cm3": 7.217, "youngs_modulus_gpa": 63.766, "mean_coordination": 12.18, "mean_bond_length_angstrom": 2.951, "formation_energy_ev_per_atom": -0.026, "bulk_modulus_gpa": 112.692, "shear_modulus_gpa": 22.681, "failures": [], "structure_from_the_learned_potential": {"cubic_cell_side_angstrom": 12.249, "positions_angstrom": {"Cu": [[5.977, 5.655, 1.293], [5.361, 6.419, 11.148], [11.083, 7.642, 2.951], [2.815, 9.078, 1.659], [0.277, 11.388, 11.062], [6.078, 5.879, 6.886], [6.646, 11.769, 3.061], [9.257, 7.504, 9.209], [10.373, 0.694, 6.602], [1.691, 6.715, 7.842], [0.17, 5.746, 6.107], [3.337, 3.588, 3.956], [1.134, 3.354, 5.063], [2.01, 1.034, 4.91], [2.319, 2.761, 12.192], [11.548, 4.355, 10.931], [3.192, 2.671, 6.42], [5.265, 3.465, 2.484], [6.971, 1.901, 3.442], [0.369, 10.021, 0.86], [5.285, 9.074, 11.092], [10.298, 10.761, 0.113], [6.985, 3.439, 7.675], [8.489, 9.647, 10.629], [0.409, 4.133, 0.871], [4.313, 10.003, 8.687], [9.236, 5.097, 10.309], [1.033, 7.501, 10.233], [10.133, 8.39, 0.684], [3.962, 1.684, 1.33], [9.795, 8.834, 4.747], [7.278, 9.556, 3.662], [7.48, 4.546, 11.974], [7.556, 5.349, 4.97], [6.56, 0.781, 5.526], [2.179, 0.28, 0.117], [2.971, 7.365, 3.368], [10.91, 6.721, 11.208], [0.852, 8.9, 3.069], [4.576, 0.974, 11.264], [3.234, 7.2, 12.057], [6.928, 5.32, 9.532]], "Zr": [[8.634, 2.688, 5.348], [6.156, 10.603, 6.74], [11.621, 0.75, 4.1], [11.203, 3.288, 6.321], [9.117, 0.315, 10.891], [10.025, 2.745, 8.997], [7.609, 8.017, 5.87], [4.859, 3.84, 11.795], [11.965, 10.682, 5.736], [1.222, 9.519, 8.241], [4.587, 11.309, 1.013], [3.032, 11.02, 6.247], [7.881, 4.227, 2.45], [1.533, 8.198, 5.452], [3.204, 5.125, 1.718], [2.928, 5.395, 5.787], [9.086, 0.711, 2.134], [6.63, 8.078, 8.831], [10.767, 3.224, 3.049], [10.944, 7.983, 6.918], [7.654, 10.274, 0.907], [0.382, 1.929, 10.496], [8.728, 11.388, 4.998], [9.615, 2.948, 12.212], [8.944, 10.108, 7.971], [4.649, 9.778, 3.914], [1.869, 11.356, 2.907], [5.325, 8.164, 1.303], [10.414, 5.604, 1.261], [1.571, 2.345, 2.463], [1.096, 1.038, 7.394], [1.262, 3.935, 8.087], [3.139, 2.364, 9.567], [4.484, 4.633, 8.543], [4.452, 0.886, 3.88], [2.465, 9.695, 11.382], [11.25, 11.851, 8.78], [6.946, 2.487, 10.118], [10.063, 5.777, 4.542], [7.946, 7.19, 11.688], [5.627, 3.523, 5.394], [4.926, 1.065, 7.692], [1.982, 5.027, 10.855], [10.689, 10.329, 2.74], [4.421, 8.052, 6.519], [2.667, 11.869, 9.627], [8.767, 5.385, 7.452], [0.728, 5.546, 3.403], [3.607, 7.557, 9.386], [11.521, 5.85, 8.802], [11.796, 0.599, 0.979], [11.159, 9.143, 10.416], [6.712, 1.406, 0.723], [5.375, 6.395, 3.947], [8.24, 7.451, 2.573], [0.732, 7.338, 0.791], [8.004, 0.705, 7.908], [6.252, 11.398, 10.115]]}}, "structure_relaxed_by_dft": {"cubic_cell_side_angstrom": 12.235, "positions_angstrom": {"Cu": [[5.899, 5.677, 1.241], [5.362, 6.474, 11.088], [11.224, 7.617, 2.947], [2.817, 9.042, 1.674], [0.317, 11.374, 10.978], [6.177, 5.856, 6.763], [6.617, 11.686, 3.125], [9.203, 7.447, 9.26], [10.3, 0.613, 6.527], [1.803, 6.691, 7.882], [0.184, 5.682, 6.19], [3.345, 3.496, 3.92], [1.116, 3.228, 5.025], [1.906, 0.877, 4.843], [2.364, 2.735, 12.046], [11.55, 4.303, 10.919], [3.197, 2.552, 6.304], [5.242, 3.493, 2.461], [6.936, 1.923, 3.395], [0.268, 9.981, 0.808], [5.492, 9.123, 11.16], [10.208, 10.752, 0.102], [6.886, 3.444, 7.731], [8.391, 9.549, 10.707], [0.406, 4.117, 0.829], [4.47, 10.105, 8.697], [9.256, 5.058, 10.345], [0.96, 7.531, 10.124], [10.115, 8.378, 0.71], [3.958, 1.711, 1.368], [10.144, 8.688, 4.836], [6.822, 9.358, 3.786], [7.43, 4.452, 11.934], [7.625, 5.419, 4.853], [6.65, 0.69, 5.405], [2.167, 0.308, 0.079], [2.914, 7.3, 3.372], [10.952, 6.675, 11.212], [0.925, 9.032, 3.126], [4.485, 1.154, 11.225], [3.298, 7.164, 12.145], [7.005, 5.305, 9.576]], "Zr": [[8.604, 2.72, 5.342], [6.192, 10.509, 6.615], [11.497, 0.753, 4.009], [11.179, 3.16, 6.356], [9.076, 0.323, 10.845], [9.95, 2.691, 9.005], [7.811, 8.007, 5.95], [4.788, 3.92, 11.738], [12.015, 10.709, 5.664], [1.195, 9.687, 8.206], [4.609, 11.339, 0.957], [3.071, 11.01, 6.386], [7.829, 4.313, 2.395], [1.372, 8.071, 5.455], [3.112, 5.061, 1.708], [2.951, 5.303, 5.709], [9.025, 0.699, 2.135], [6.593, 8.003, 8.85], [10.654, 3.202, 2.987], [10.977, 8.126, 7.23], [7.637, 10.237, 1.019], [0.46, 1.925, 10.366], [8.73, 11.131, 4.978], [9.645, 2.945, 12.185], [8.878, 10.137, 8.068], [4.28, 9.797, 3.928], [1.854, 11.466, 2.703], [5.338, 8.182, 1.396], [10.383, 5.654, 1.301], [1.54, 2.313, 2.387], [1.121, 0.972, 7.36], [1.262, 3.954, 8.041], [3.268, 2.556, 9.227], [4.487, 5.124, 8.579], [4.425, 0.841, 3.919], [2.479, 9.737, 11.469], [11.187, 11.809, 8.727], [6.896, 2.46, 10.133], [10.168, 5.794, 4.699], [7.935, 7.093, 11.801], [5.665, 3.551, 5.403], [5.023, 0.968, 7.607], [1.987, 5.09, 10.828], [10.619, 10.29, 2.711], [4.402, 7.937, 6.572], [2.732, 11.917, 9.635], [8.775, 5.296, 7.453], [0.705, 5.461, 3.409], [3.554, 7.837, 9.495], [11.503, 5.726, 8.777], [11.715, 0.642, 0.829], [11.12, 9.14, 10.446], [6.731, 1.45, 0.739], [5.38, 6.398, 3.909], [8.303, 7.492, 2.685], [0.757, 7.362, 0.787], [7.923, 0.731, 7.866], [6.255, 11.495, 10.173]]}}, "run_times": ["tight r²SCAN relaxation in our DFT code, 6 runs (100 atoms): 53 to 195 s each on 16 vCPUs (AMD EPYC, Intel Xeon).", "r²SCAN relaxations in our DFT code at a strain of each sign, 27 runs (100 atoms): 70 to 215 s each on 16 vCPUs (AMD EPYC, Intel Xeon)."]}